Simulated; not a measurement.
{"formula": "KLaS2", "space_group": "R-3m", "property": "point defect", "of": {"defect": "F on S's site"}, "method": {"name": "HSE06 supercell at one k-point, with the atoms held where r²SCAN+rVV10 left them after a search in PBEsol, and corrected for its size", "program": "VASP 6.6.1, with our DFT code for the band gap and the permittivities, and pydefect 0.10.1 for the correction"}, "notes": ["Charges from +1 to −1 were calculated, in a supercell of 48 atoms whose images lie 11.5 Å apart. There, at one mean-value k-point, away from Γ, VASP relaxed ten defect structures with PBEsol, and then, with r²SCAN+rVV10, the best at each charge that the defect held. A relaxation stops, often at its first step in the second functional, once it is predicted to gain under 4 meV more in the first or 8 meV in the second, and that gain is counted. One that runs out of steps may have up to 50 meV left. The size correction (after Kumagai and Oba) uses a static permittivity of 7.2 to 13.9 by axis.", "Only the nearest neighbours are listed, so longer bonds may be left out.", "The remaining notes are on the crystal's structure and ground state.", "The gap in r²SCAN+rVV10 is typically 20 to 30% too narrow, by our tests."], "caution": "Some of these results are doubtful; see the notes after them.", "structure": {"cell": {"a": 4.273, "c": 21.747}, "sites": [["K", "3a", 0, 0, 0], ["La", "3b", 0, 0, 0.5], ["S", "6c", 0, 0, 0.2374]], "relaxed_in": "r²SCAN+rVV10", "starting_structure": "a measured one from the Crystallography Open Database"}, "values": {"host_band_gap_eV": 3.49, "stable_charges": [1, 0], "transition_levels": [{"charges": "+1/0", "above_valence_band_eV": 3.42, "below_conduction_band_eV": 0.07, "kind": "shallow donor"}]}, "ground_state": {"method": "r²SCAN+rVV10", "program": "our DFT code", "energy_above_hull_meV_per_atom": 0, "magnetic_order": "none"}, "notes_on_the_results": {"notes": ["VASP then ran HSE06 on two of the defect's structures and on the perfect cell, with the atoms held. Those are the states that were stable in r²SCAN or might become so, and the hybrid hasn't tested any other charge. The valence-band top is the perfect cell's highest level, moved by r²SCAN's step from its k-point to the true top, and the gap of 3.5 eV is HSE06's by our DFT code.", "As the Fermi level rises through the gap, the defect's charge goes from +1 to 0. (+1/0) is shallow: no deeper state of its electron was found, and a hydrogen-like model with a calculated band mass of 0.66 free-electron masses binds it by roughly 0.072 eV. No negative state was found to be stable in the gap.", "Counting from the valence-band top, the study from r²SCAN+rVV10's energies, in the same gap, has (+1/0) shallow, about 0.072 eV from the conduction-band bottom by a hydrogen-like model.", "At a charge of +1, it has 3 La at 2.60 to 2.63 Å, where S had 3 La at 2.91 Å and 3 K at 3.23 Å (of which 3 K are now 3.84 Å away), and lies 0.7 Å off the site.", "In HSE06 some of the charge is in a band at a charge of 0, so that state is left out.", "Much of the conduction-band bottom lies on La, whose 4f levels r²SCAN+rVV10 misplaces, so the defect's levels are less sure than usual. At a charge of −1 the extra electrons spread widely from each of the search's usual starting structures that settled in PBEsol, whose conduction band lies too low. So four distorted starting structures were relaxed again at a k-point where that band lies 0.21 eV higher. None gave a settled structure with those electrons localised in the gap. A DX centre isn't ruled out.", "These further numbers aren't settled. A state at a charge of 0 isn't counted, since some of the charge is in a band. If it is counted, then by HSE06's own states, at +1 and 0, (+1/0) lies 0.00 eV inside the conduction band. The energy of so spread an electron depends on the cell. At its one k-point, the perfect crystal's lowest empty level lies 0.22 eV above the conduction-band bottom, and the electron gains up to 0.10 eV by exchange with itself.", "A shallow level's depth isn't the hybrid's own, since the model takes its mass and permittivity from the study in r²SCAN. HSE06 often makes so wide a gap too narrow, by a few tenths of an eV or, in the widest, by over 2 eV, so levels may lie further from one edge or both than is given, and one just inside the true gap may be missed."], "on_the_method": {"known_error": "Twenty donors' levels were 0.13 eV from measured ones on average, but the eight deeper than 0.1 eV were 0.3 off and the worst 1.2."}}, "run_times": {"this_property": ["Our DFT code, r²SCAN single point, 2 runs (4 atoms): 4 s (108 k-points) and 5 s (392 k-points) on 4 vCPUs (AMD EPYC).", "Our DFT code, r²SCAN single point with band energies, 2 runs (4 atoms, 108 k-points): 5 s (bands at 68 k-points) and 6 s (bands at 8 k-points) on 4 vCPUs (AMD EPYC).", "Our DFT code, HSE06 single point with band energies (4 atoms, 108 k-points, bands at 1 k-point): 20 s on 16 vCPUs (Intel Xeon).", "Our DFT code, r²SCAN single point with band energies (4 atoms, 196 k-points, bands at 4 k-points): 5 s on 4 vCPUs (Intel Xeon).", "Our DFT code, r²SCAN DFPT Γ-point phonons, permittivity and Born charges with their ground state (4 atoms, 108 k-points, further k-points of its own for the field's response): 33 s on 4 vCPUs (Intel Xeon).", "pydefect, finite-size charge corrections, 10 runs: 2 to 3 s each on 4 vCPUs, summing to 22 s.", "Its runs, timed or not, include those on the perfect crystal, and the semilocal search for the defect's structures."]}}